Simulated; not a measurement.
{"formula": "Cs3KCd2Pb2", "space_group": "Pm", "property": "relaxed structure and formation energy", "method": {"name": "r²SCAN", "program": "our DFT code", "known_error": "On alloys and other crystals with few anions or none in our tests, it missed measured formation enthalpies by 0.05 eV per atom and volumes by 1.5% on average. Its competing phases and elements may have used any of our builds. Put on one zero, their energies agreed within 0.13 meV per atom in nine of ten, but about one magnetic run in fifty ended in another state."}, "notes": ["A learned potential took the relaxation's first steps, and DFT finished it. No distortion of lower symmetry was looked for, except any that an order of spins or orbitals brings, so the crystal may be unstable against one.", "The values with spin–orbit coupling rest on a further run, with no atom moved. All the others leave it out. In our tests on six compounds, our DFT code and VASP differed by 0.01 eV per atom on average in the coupling's effect on the formation energy.", "The hull is built from a list of measured and predicted phases of these elements, in the same method. Most of those were relaxed by a learned potential and then loosely by DFT, which in a few left the potential's cell as it was.", "Without spin–orbit coupling, which lowers free atoms of Tl, Pb, Bi and Po, the cohesive energy is too high.", "A label such as Cs1 counts that element's sites, in the structure's order.", "The formation energy is relative to bcc Cs, bcc K, hcp Cd and fcc Pb.", "Our list of phases has no other structure of this formula, so none was compared.", "Without spin–orbit coupling, the gap in r²SCAN of a compound of Pb, Bi or Po can be far wider than the real one, as it is in PbTe and Bi₂Te₃.", "With spin–orbit coupling a gap in r²SCAN is usually too narrow, so it needn't be nearer the real one than the gap without."], "caution": "Some of these results are doubtful; see the notes after them.", "values": {"formation_energy_eV_per_atom": -0.275, "energy_above_hull_meV_per_atom": 8, "cohesive_energy_eV_per_atom": 1.61, "band_gap_eV": 0.49, "gap_is_direct": false, "least_direct_gap_eV": 0.52, "density_g_per_cm3": 4.88, "volume_Å3_per_atom": 45.85, "magnetic_order": "none", "formation_energy_with_spin_orbit_eV_per_atom": -0.29, "band_gap_with_spin_orbit_eV": 0.36, "least_direct_gap_with_spin_orbit_eV": 0.55, "dimensions_of_bonding": 3, "is_polar": true, "nearest_neighbours_Å": {"Cd–Pb": 2.84, "K–Pb": 3.92, "Cs–Pb": 3.93, "Cs–K": 4.02, "Cs–Cs": 4.05}, "neighbours": {"Cs1": "4 Cs (1 at 4.05, 2 at 4.35 and 1 at 4.57 Å), 4 Pb (1 at 4.08, 1 at 4.13 and 2 at 4.30 Å), 4 Cd (2 at 4.09 and 2 at 4.35 Å) and 2 K at 4.35 Å", "Cs2": "4 Pb (1 at 3.93, 2 at 3.97 and 1 at 4.02 Å), 4 Cs (1 at 4.05, 2 at 4.39 and 1 at 4.57 Å), 4 Cd (2 at 4.13 and 2 at 4.65 Å) and 2 K at 4.40 Å", "Cs3": "3 K (1 at 4.02, 1 at 4.66 and 1 at 5.03 Å), 4 Cd (2 at 4.11 and 2 at 4.26 Å), 4 Pb (1 at 4.13, 2 at 4.20 and 1 at 4.22 Å) and 4 Cs (2 at 4.35 and 2 at 4.39 Å)", "K": "4 Pb (1 at 3.92, 2 at 4.00 and 1 at 4.03 Å), 7 Cs at 4.02 to 5.03 Å and 2 Cd at 4.05 Å [2 more Cd at 4.83 Å]", "Cd": "2 Pb at 2.84 and 2.85 Å (174° apart), 2 Cd at 3.43 and 3.50 Å, 1 K at 4.05 Å and 6 Cs at 4.09 to 4.65 Å", "Pb1 and Pb2": "2 Cd at 2.84 to 2.85 Å (74 to 76° apart), 6 Cs at 3.93 to 4.30 Å and 2 K at 3.92 to 4.03 Å"}, "lowest_mixture_of_other_formulas": [{"formula": "Cs2CdPb", "space_group": "Cmcm", "share_of_atoms": 0.75, "formation_energy_eV_per_atom": -0.286, "structure_is_by_analogy": true}, {"formula": "K2CdPb", "space_group": "Cmcm", "share_of_atoms": 0.25, "formation_energy_eV_per_atom": -0.276, "structure_is_from": "the Materials Project"}], "energy_above_that_mixture_meV_per_atom": 8}, "structure": {"cell": {"a": 7.192, "b": 6.939, "c": 7.688, "beta": 107.03}, "sites": [["Cs", "1a", 0, 0, 0], ["Cs", "1a", 0.3559, 0, 0.6771], ["Cs", "1b", 0.0775, 0.5, 0.3552], ["K", "1b", 0.7339, 0.5, 0.6837], ["Cd", "2c", 0.5377, 0.2475, 0.1883], ["Pb", "1a", 0.7907, 0, 0.4464], ["Pb", "1b", 0.3148, 0.5, 0.9137]], "relaxed_in": "r²SCAN", "before_relaxation": {"source": "a calculated one from the Open Quantum Materials Database", "space_group": "Pm", "cell": {"a": 7.357, "b": 7.032, "c": 7.507, "beta": 106.37}, "sites": [["Cs", "1a", 0, 0, 0], ["Cs", "1a", 0.3507, 0, 0.6646], ["Cs", "1b", 0.0519, 0.5, 0.3605], ["K", "1b", 0.7042, 0.5, 0.7004], ["Cd", "2c", 0.5262, 0.2499, 0.188], ["Pb", "1a", 0.7874, 0, 0.4452], ["Pb", "1b", 0.2851, 0.5, 0.9135]]}}, "notes_on_the_results": {"notes": ["With a gap as narrow as this crystal's, r²SCAN can put the wrong valley lowest, as it does in Ge.", "No moments survive from a start with parallel spins.", "The band gap is indirect, from a point near k = (0.32, 0, −0.55) to Γ. The least direct gap lies at Γ. Here k is in the reciprocal axes of the conventional cell.", "Spin–orbit coupling changes the gap by at most a third, and on average narrows the direct gaps by under a third of the least one, so the bands are taken not to be inverted by it."]}, "run_times": {"relaxation_and_ground_state": ["The learned potential PET-MAD, first guess at the structure, which DFT may not use (8 atoms): 14 s on 4 vCPUs (AMD EPYC).", "Our DFT code, r²SCAN single point, 3 runs (8 atoms): from 16 s (36 k-points) to 34 s (128 k-points) on 4 vCPUs (Intel Xeon), summing to 75 s.", "Our DFT code, r²SCAN relaxation, 2 runs (8 atoms): 9 s (120 k-points, 2 steps) and 11 s (60 k-points, 7 steps) on 16 vCPUs (AMD EPYC).", "Our DFT code, r²SCAN single point with band energies (8 atoms, 72 k-points, bands at 127 k-points): 10 s on 16 vCPUs (AMD EPYC).", "Our DFT code, r²SCAN single point with band energies (8 atoms, 72 k-points, bands at 30 k-points): 32 s on 4 vCPUs (Intel Xeon).", "Our DFT code, r²SCAN+SOC single point with band energies, 2 runs (8 atoms, 36 k-points): 10 s (bands at 14 k-points) and 17 s (with a search for the band edges over many further k-points) on 16 vCPUs (AMD EPYC).", "Together these used 23 vCPU-minutes."]}}